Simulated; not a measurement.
{"formula": "CaNb2O6", "space_group": "Pbcn", "property": "the electronic and static permittivities, Born charges and optical vibrations at Γ", "method": {"name": "the dielectric response, starting from the crystal as relaxed in HSEsol", "program": "our DFT code", "run_in": "HSEsol", "by_quantity": ["birefringence: HSEsol, of the electrons alone, at long wavelengths; in size", "refractive index: HSEsol, of the electrons alone, at long wavelengths"], "in_general": "Perturbation theory gives the electronic permittivity and, except in most magnets, the Born charges. Where it can't take the ground state's functional, another stands in. Harmonic vibrations give the ions' part. Against measurements, r²SCAN's electronic permittivity was typically 5% off (HSE06's 2%), at worst 31% high or 66% low, and the top frequency 3%. Across 120 crystals, r²SCAN's static permittivity was typically 4% off below 20, and 21% above. Our DFT code gives the electrons' response and force constants. A repeat uses VASP. Our own scripts take slopes where runs give only forces or Berry phases, impose symmetry and sum rules, find the modes, and apply Gonze and Lee's formulas.", "caveats": ["Our DFT code calculated the response to a field and the vibrations at Γ by perturbation theory in HSEsol, for the relaxed crystal. The force constants come from a coarser k-mesh than usual, and are corrected by the change that r²SCAN shows between the two. The field's k-mesh was a little too coarse. So the response is corrected by two thirds of the change that r²SCAN shows from that mesh to a converged one, since HSE06's electronic permittivity changed by about that share in our tests."]}, "values": {"electronic_permittivity": 4.15, "static_permittivity": 18.2, "refractive_index": 2.037, "birefringence": 0.098, "lowest_optical_vibration_at_Γ_in_cm⁻¹": 59, "highest_vibration_at_Γ_without_the_longitudinal_shift_in_cm⁻¹": 942, "highest_vibration_at_Γ_with_the_longitudinal_shift_in_cm⁻¹": 942}, "structure": {"cell": {"a": 14.889, "b": 5.722, "c": 5.166}, "sites": [["Ca", "4c", 0, 0.2204, 0.25], ["Nb", "8d", 0.1654, 0.3155, 0.7013], ["O", "8d", 0.0887, 0.1004, 0.5963], ["O", "8d", 0.1002, 0.4293, 0.9941], ["O", "8d", 0.2426, 0.3617, 0.376]], "relaxed_in": "HSEsol", "starting_structure": "a measured one from the Crystallography Open Database"}, "notes_on_the_results": {"notes": ["Our DFT code calculated the response to a field and the vibrations at Γ by perturbation theory in HSEsol, for the relaxed crystal. The force constants come from a coarser k-mesh than usual, and are corrected by the change that r²SCAN shows between the two. The field's k-mesh was a little too coarse. So the response is corrected by two thirds of the change that r²SCAN shows from that mesh to a converged one, since HSE06's electronic permittivity changed by about that share in our tests. Uncorrected, its mean is 4.14.", "Electronic permittivity ε∞, with the ions held: 4.00 along a, 4.04 along b and 4.41 along c, with a mean of 4.15. Well below the gap and above the vibrations, the mean gives a refractive index of 2.037, and the birefringence is 0.098.", "Born charges in e, as means over directions: Ca +2.87 (principal values +2.46, +2.49 and +3.65), Nb +5.72 (principal values +4.71, +5.81 and +6.63), O1 −2.12 (principal values −3.79, −1.46 and −1.10), O2 −2.52 (principal values −4.12, −2.14 and −1.30), O3 −2.51 (principal values −4.42, −2.24 and −0.87).", "Static permittivity, with the ions free and the cell held: 17.2 along a, 15.8 along b and 21.6 along c, with a mean of 18.2. Of the 14.0 that the ions add to the mean, 1.97 comes from the vibration at 254 cm⁻¹ (kinetic energy 49% O and 46% Nb), 1.47 from that at 260 cm⁻¹ (61% O and 31% Ca) and 1.39 from that at 129 cm⁻¹ (53% O and 42% Ca). The lowest vibration that adds 0.1 or more is at 112 cm⁻¹ (48% O, 34% Nb and 17% Ca), and adds 0.53. The polar vibrations' mean frequency, weighted by what each adds and taken over inverse squares, is 219 cm⁻¹.", "Optical vibrations at Γ, without the longitudinal shift, run from 59 to 942 cm⁻¹, and number 105. The lowest one's kinetic energy is 65% Nb and 34% O, and the highest one's 85% O and 15% Nb. With the field that a long polar wave brings, the highest frequency in any direction is 942 cm⁻¹."]}, "run_times": {"this_calculation": ["Our DFT code, HSEsol DFPT Γ-point phonons with their ground state (36 atoms, 12 k-points): 87 min on 32 vCPUs (Intel Xeon).", "Our DFT code, r²SCAN DFPT Γ-point phonons with their ground state, 2 runs (36 atoms): 4.1 min (12 k-points) and 17 min (24 k-points) on 16 vCPUs.", "Our DFT code, HSEsol single point (36 atoms, 9 k-points): 42 s on 16 vCPUs (AMD EPYC).", "Our DFT code, HSEsol DFPT permittivity and Born charges with their ground state (36 atoms, 9 k-points): 12 min on 16 vCPUs (AMD EPYC).", "Our DFT code, r²SCAN DFPT permittivity and Born charges with their ground state, 2 runs (36 atoms): 88 s (9 k-points) and 3.0 min (24 k-points, 96-point k-mesh for the field's response in a reduced basis) on 16 vCPUs (AMD EPYC).", "Together these used 57 vCPU-hours."]}}